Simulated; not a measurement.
{"formula": "Ca4AsSe2Cl", "space_group": "I4/mmm", "property": "band gap", "method": {"name": "HSE06, without phonons or spin–orbit coupling, but for the values that name the coupling", "program": "dft", "known_error": "In our tests on 150 semiconductors to which it gave 1 to 4 eV, HSE06 missed the measured gap by 0.3 eV on average, and was up to about 1 eV too narrow in ionic ones."}, "notes": ["In our tests on 16 gaps under 4 eV, HSE06 with the coupling was 0.2 eV narrower than measured on average, and it can be 1 eV narrower in an ionic crystal.", "Coordinates of k are in the reciprocal axes of the conventional cell."], "structure": {"cell": {"a": 5.866, "c": 11.932}, "sites": [["Ca", "4c", 0, 0.5, 0], ["Ca", "4e", 0, 0, 0.2373], ["As", "2a", 0, 0, 0], ["Se", "4d", 0, 0.5, 0.25], ["Cl", "2b", 0, 0, 0.5]], "relaxed_in": "r²SCAN+rVV10", "starting_structure": "a calculated one from the Alexandria database"}, "values": {"band_gap_eV": 2.22, "gap_type": "direct", "valence_top_at": "Γ", "conduction_bottom_at": "Γ", "least_direct_gap_eV": 2.22, "band_gap_with_spin_orbit_eV": 2.16}, "ground_state": {"method": "r²SCAN+rVV10", "program": "dft", "energy_above_hull_meV_per_atom": 3, "band_gap_eV": 1.74, "magnetic_order": "none"}, "notes_on_the_results": {"notes": ["The valence bands are as high at the zone-boundary point k = (0, 0, 1), to within 0.01 eV.", "The gap with spin–orbit coupling is HSE06's, less the 0.06 eV that the coupling takes from the gap in r²SCAN on this structure."]}, "run_times": {"this_property": ["HSE06 single point with band energies (8 atoms, 75 k-points, bands at 3 k-points): 26 s on 16 vCPUs (Intel Xeon).", "r²SCAN single point, 2 runs (8 atoms): 7 s (75 k-points) and 17 s (200 k-points) on 4 vCPUs (Intel Xeon).", "r²SCAN single point with band energies, 2 runs (8 atoms, 75 k-points): 15 s (bands at 19 k-points) and 23 s (bands at 49 k-points) on 4 vCPUs (Intel Xeon).", "r²SCAN+SOC single point with band energies (8 atoms, 75 k-points, with a search for the band edges over many further k-points): 18 s on 16 vCPUs (Intel Xeon).", "Together these used 16 vCPU-minutes.", "Of these, the runs added for a study of the band edges with spin–orbit coupling (methods run: r²SCAN, r²SCAN+SOC) used 8.9 vCPU-minutes.", "A calculation may also rest on runs that weren't added for it."]}}